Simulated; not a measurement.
{"formula": "GdMnO3", "space_group": "Pnma", "property": "sound speeds, the Debye temperature, and rough estimates of the thermal conductivity", "method": {"name": "Christoffel's equation for sound, starting from the crystal as relaxed in revPBE", "program": "dft", "run_in": "revPBE", "by_quantity": ["Debye temperature, longitudinal speed of sound, transverse speed of sound: revPBE, from the elastic constants"], "in_general": "The elastic constants, from strained cells in the ground state's own method, give the speeds and the Debye temperature. Cahill's model gives the conductivity of a glass, and Slack's formula a rough one for the crystal, with no scattering calculated and the anharmonicity guessed from Poisson's ratio. In our test on 51 measured crystals, with r²SCAN's elastic constants, Slack's was typically off by a factor of 2.6, either way. The ground state's own program gives the stresses. Our own scripts fit the elastic constants to them, and apply the published formulas."}, "values": {"longitudinal_sound_speed_of_a_polycrystal_in_km/s": 5.37, "shear_sound_speed_of_a_polycrystal_in_km/s": 2.9, "Debye_mean_of_the_sound_speeds_in_km/s": 3.21, "highest_sound_speed_in_any_direction_in_km/s": 6.03, "lowest_sound_speed_in_any_direction_in_km/s": 2.24, "acoustic_impedance_of_a_polycrystal_in_MRayl": 38.1, "Debye_temperature_from_the_elastic_constants_in_K": 416, "least_lattice_thermal_conductivity_at_300_K_by_Cahill's_model_in_W/(m_K)": 1.03, "lattice_thermal_conductivity_at_300_K_by_Slack's_formula_in_W/(m_K)": 4.0}, "structure": {"cell": {"a": 5.998, "b": 7.492, "c": 5.412}, "sites": [["Gd", "4c", 0.0831, 0.25, 0.4838], ["Mn", "4a", 0, 0, 0], ["O", "4c", 0.4642, 0.25, 0.609], ["O", "8d", 0.1703, 0.5517, 0.7068]], "relaxed_in": "revPBE", "starting_structure": "a measured one from the Crystallography Open Database"}, "notes_on_the_results": {"notes": ["Sound, from the elastic constants by the DFT code's revPBE: in a polycrystal 5.37 km/s lengthwise and 2.90 in shear, from a bulk modulus of 125 GPa, a shear modulus of 59.8 GPa and a density of 7.10 g/cm³. Its acoustic impedance is 38.1 MRayl.", "The three waves' speeds in km/s are 4.48, 3.29 and 2.85 along a; 6.01, 3.29 and 3.13 along b; 5.53, 3.13 and 2.85 along c. Over all directions they range from 2.24 to 6.03.", "Debye temperature: 416 K, from a mean speed of 3.21 km/s, which is over the single crystal's directions and weights the slowest waves most.", "Cahill's model gives 1.03 W/(m K) at 300 K for the conductivity that its lattice would have as a glass, which is roughly the least that it could have.", "Slack's formula gives 4 W/(m K) at 300 K, for 20 atoms in the primitive cell and a Grüneisen parameter of 1.73, which is only guessed from Poisson's ratio, 0.29. No scattering of phonons was calculated."]}, "run_times": {"this_calculation": ["revPBE relaxation in a fixed cell for the elastic constants, 7 runs (20 atoms, 880 k-points, spin-polarised): from 4.6 min to 15 min (both of those: 5 steps) on 16 vCPUs, summing to 63 min."]}}